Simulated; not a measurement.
{"material": "amorphous In₅₃Zn₂₈Ga₁₉ oxide", "family": "amorphous oxide semiconductors", "design": {"base": "In", "second": "Zn", "second_percent": 28, "third": "Ga", "third_percent": 19, "fourth": null, "fourth_percent": 0}, "nominal_atomic_percent": {"Ga": 8.05, "In": 22.46, "O": 57.63, "Zn": 11.86}, "method": "One cell of this glass, which learned potentials quenched from the melt and DFT then relaxed. One cell's values scatter about the glass's. Springs kept the hot anions from pairing. So fast a quench leaves more disorder than a real glass has, and the composition may really crystallise or unmix. VASP then calculated the cells in r²SCAN+rVV10 at one k-point, without spin. A cell counts as relaxed if no force is over 0.15 eV/Å. A learned potential proposes how the ions follow a strain or a field, and directions in which it slides are pinned. That can leave one cell's modulus a fifth too high. The moduli are Voigt's averages, an upper bound. Neighbours are counted within 1.32 times the cation's usual distance to its three nearest anions, and their means are over the cations. The mean bond length averages each kind of bond's median. The formation energy is from the elements' crystals and molecules, whose runs had their own cutoff and k-meshes, with no correction. The electrons' responses are plain r²SCAN's. The spectrum is of independent electrons on a finer mesh, with the empty bands raised by HSE06's shift. Tauc's line is fitted where α is 30,000 to 200,000 per cm, and no gap is given where it ends well below the cells' lowest transitions. The index is at 633 nm, from ε∞ in a finite field, with that spectrum's dispersion.", "check_against_measurements": {"summary": "Against measurements on dense films and bulk glasses of oxides and oxynitrides, this method's mean error, and its root-mean-square error in a change, were: density 1% low and 5% (45 cases); Young's modulus 18% low and 21% (29 cases); index 1% high and 3% (34 cases); dielectric constant κ 3% low and 37% (76 cases); Tauc gap 13% low and 23% (31 cases, and 1 with no value). Over amorphous materials of all sorts, they were 1% high and 2% for 50 bond lengths, and 1% high and 13% for 53 coordination numbers. No formation energy or thermal conductivity was compared.", "properties": {"density": {"bar": "met", "least_change_taken_as_resolved": "12%"}, "Young's modulus": {"bar": "missed, with an error in a change of 21% (23% among films), against a bar of 11% and 64% for predicting no change", "least_change_taken_as_resolved": "26%"}, "refractive index": {"bar": "missed, with an error in a change of 4.1% among films, against a bar of 3.5% and 19% for predicting no change", "least_change_taken_as_resolved": "7%"}, "dielectric constant κ": {"bar": "missed, with an error in a change of 37% (45% among films), against a bar of 15% and 90% for predicting no change", "least_change_taken_as_resolved": "57%"}, "mean bond length": {"bar": "missed, with an error in a change of 2.7% among films, against a bar of 2% and 22% for predicting no change", "least_change_taken_as_resolved": "4%"}, "mean coordination number": {"bar": "missed, with an error in a change of 13% (15% among films), against a bar of 10% and 69% for predicting no change", "least_change_taken_as_resolved": "17%"}}}, "atoms_in_the_cell": {"Ga": 8, "In": 22, "O": 57, "Zn": 12}, "density_g_per_cm3": 6.315, "youngs_modulus_gpa": 108.08, "mean_coordination": 5.19, "mean_bond_length_angstrom": 2.078, "formation_energy_ev_per_atom": -1.763, "bulk_modulus_gpa": 99.999, "shear_modulus_gpa": 40.943, "failures": [], "structure_from_the_learned_potential": {"cubic_cell_side_angstrom": 10.807, "positions_angstrom": {"Ga": [[1.456, 6.57, 9.699], [10.269, 3.608, 1.847], [4.68, 5.195, 10.589], [2.88, 3.56, 7.565], [4.218, 0.072, 8.25], [7.788, 5.485, 1.196], [1.965, 7.327, 5.534], [1.643, 8.897, 8.034]], "In": [[6.475, 10.708, 10.603], [3.727, 9.906, 2.37], [4.552, 3.827, 2.818], [1.814, 6.273, 1.913], [5.7, 2.906, 8.038], [9.034, 0.436, 1.922], [0.913, 1.108, 0.421], [0.334, 5.013, 7.251], [4.654, 1.599, 5.196], [8.335, 3.223, 6.504], [0.586, 0.988, 7.273], [4.371, 6.115, 7.576], [9.959, 5.942, 3.931], [0.859, 9.503, 3.959], [9.492, 10.263, 9.686], [9.992, 8.188, 1.478], [7.394, 0.38, 7.057], [5.127, 6.839, 2.715], [4.84, 8.938, 5.415], [9.163, 2.894, 9.739], [6.914, 6.085, 5.376], [9.513, 8.295, 6.823]], "O": [[1.21, 3.018, 6.958], [2.793, 7.61, 7.155], [3.447, 4.8, 6.274], [3.816, 8.024, 1.521], [5.778, 2.341, 3.481], [5.694, 7.461, 6.656], [6.527, 2.077, 6.135], [7.216, 10.097, 1.727], [0.613, 0.548, 5.061], [9.373, 4.341, 7.937], [2.427, 10.588, 7.861], [0.0, 1.871, 2.275], [9.337, 1.391, 6.626], [3.332, 5.548, 3.167], [8.862, 8.435, 10.596], [4.297, 4.186, 8.87], [5.992, 5.158, 3.753], [2.165, 8.265, 9.714], [7.57, 10.095, 8.787], [5.999, 5.948, 1.041], [3.904, 2.046, 7.123], [4.795, 3.622, 0.789], [10.605, 10.228, 0.719], [1.819, 4.954, 8.708], [8.343, 5.191, 10.251], [4.798, 10.612, 4.046], [8.355, 1.15, 0.039], [5.203, 1.253, 9.345], [8.296, 9.769, 5.766], [2.811, 5.573, 0.186], [2.463, 2.122, 10.498], [5.03, 6.687, 9.464], [3.051, 8.351, 4.408], [5.035, 9.452, 9.368], [8.107, 7.337, 8.097], [3.019, 2.727, 4.046], [6.536, 4.804, 7.085], [0.577, 8.509, 5.788], [8.763, 7.126, 5.179], [10.64, 1.279, 9.29], [1.893, 10.747, 2.564], [5.265, 10.516, 6.733], [10.692, 9.679, 8.003], [8.215, 1.319, 3.627], [0.51, 4.715, 2.855], [0.313, 6.613, 0.363], [8.572, 4.414, 4.821], [0.611, 7.572, 3.01], [0.092, 6.916, 8.289], [7.633, 2.421, 8.458], [8.44, 3.866, 1.909], [10.799, 3.509, 0.097], [0.949, 5.737, 5.352], [8.699, 6.665, 2.318], [9.606, 9.565, 3.226], [6.214, 8.005, 4.041], [4.834, 0.402, 1.192]], "Zn": [[6.281, 0.562, 2.831], [4.272, 1.911, 0.155], [1.471, 1.612, 3.639], [1.842, 3.903, 10.38], [9.405, 0.478, 4.889], [7.568, 3.218, 3.563], [9.426, 6.863, 9.681], [4.006, 8.164, 10.359], [6.461, 8.332, 8.448], [8.021, 8.72, 4.02], [2.359, 4.486, 4.657], [7.696, 5.464, 8.45]]}}, "structure_relaxed_by_dft": {"cubic_cell_side_angstrom": 10.792, "positions_angstrom": {"Ga": [[1.449, 6.561, 9.671], [10.268, 3.61, 1.855], [4.688, 5.197, 10.567], [2.849, 3.571, 7.534], [4.2, 0.056, 8.256], [7.774, 5.492, 1.205], [2.005, 7.28, 5.514], [1.618, 8.866, 7.948]], "In": [[6.47, 10.675, 10.597], [3.715, 9.872, 2.376], [4.545, 3.827, 2.831], [1.842, 6.315, 1.903], [5.672, 2.893, 8.033], [9.026, 0.444, 1.93], [0.914, 1.106, 0.421], [0.31, 5.007, 7.233], [4.638, 1.6, 5.192], [8.317, 3.209, 6.501], [0.578, 0.994, 7.262], [4.408, 6.089, 7.536], [9.963, 5.934, 3.925], [0.869, 9.484, 3.985], [9.474, 10.257, 9.671], [9.98, 8.194, 1.477], [7.37, 0.361, 7.042], [5.1, 6.829, 2.726], [4.844, 8.924, 5.417], [9.145, 2.908, 9.739], [6.938, 6.087, 5.367], [9.494, 8.286, 6.819]], "O": [[1.178, 3.023, 6.894], [2.856, 7.59, 7.122], [3.415, 4.812, 6.235], [3.753, 7.986, 1.512], [5.762, 2.332, 3.48], [5.722, 7.454, 6.629], [6.507, 2.078, 6.133], [7.226, 10.062, 1.74], [0.622, 0.54, 5.067], [9.345, 4.332, 7.934], [2.41, 10.572, 7.823], [10.789, 1.863, 2.274], [9.312, 1.379, 6.629], [3.327, 5.544, 3.166], [8.834, 8.427, 10.582], [4.281, 4.192, 8.857], [6.002, 5.149, 3.753], [2.158, 8.26, 9.652], [7.553, 10.073, 8.78], [5.988, 5.976, 1.04], [3.877, 2.05, 7.108], [4.8, 3.627, 0.8], [10.596, 10.208, 0.712], [1.792, 4.925, 8.694], [8.335, 5.177, 10.242], [4.772, 10.597, 4.054], [8.341, 1.156, 0.052], [5.197, 1.245, 9.341], [8.276, 9.746, 5.754], [2.818, 5.583, 0.17], [2.475, 2.105, 10.49], [5.06, 6.688, 9.426], [3.074, 8.32, 4.37], [5.024, 9.434, 9.373], [8.096, 7.299, 8.077], [3.008, 2.715, 4.029], [6.484, 4.804, 7.071], [0.645, 8.507, 5.849], [8.78, 7.132, 5.166], [10.625, 1.301, 9.278], [1.883, 10.719, 2.563], [5.254, 10.501, 6.733], [10.649, 9.681, 7.991], [8.198, 1.321, 3.635], [0.551, 4.714, 2.854], [0.315, 6.625, 0.368], [8.576, 4.415, 4.826], [0.612, 7.565, 3.03], [0.091, 6.917, 8.251], [7.607, 2.429, 8.467], [8.432, 3.866, 1.918], [0.004, 3.517, 0.1], [0.923, 5.733, 5.343], [8.702, 6.668, 2.322], [9.613, 9.57, 3.236], [6.202, 8.007, 4.016], [4.835, 0.374, 1.2]], "Zn": [[6.27, 0.549, 2.839], [4.289, 1.906, 0.178], [1.468, 1.602, 3.632], [1.867, 3.896, 10.388], [9.394, 0.473, 4.886], [7.546, 3.219, 3.568], [9.41, 6.857, 9.666], [3.984, 8.137, 10.333], [6.452, 8.297, 8.457], [8.007, 8.718, 3.986], [2.291, 4.455, 4.619], [7.652, 5.438, 8.449]]}}, "run_times": ["melt and quench on the learned potential PET-MAD-S 1.6 (with VASP's single points, to correct its pressure), 6 runs (97 to 99 atoms): 3,626 to 4,106 s each on 16 vCPUs (AMD EPYC).", "r²SCAN+rVV10 relaxation in VASP, 6 runs (97 to 99 atoms): 4,097 to 8,162 s each on 16 vCPUs (AMD EPYC).", "r²SCAN response to a field in VASP, 4 runs (97 to 99 atoms): 2,912 to 4,640 s each on 16 vCPUs (AMD EPYC).", "r²SCAN+rVV10 force constants in VASP, 4 runs (97 to 99 atoms): 1,692 to 6,811 s each on 16 vCPUs (AMD EPYC, Intel Xeon).", "r²SCAN+rVV10 elastic constants in VASP, 6 runs (97 to 99 atoms): 2,502 to 7,382 s each on 16 vCPUs (AMD EPYC, Intel Xeon).", "HSE06 levels in VASP, 4 runs (97 to 99 atoms): 401 to 431 s each on 16 vCPUs (AMD EPYC).", "r²SCAN optical spectrum in VASP, 4 runs (97 to 99 atoms): 2,032 to 3,268 s each on 16 vCPUs (AMD EPYC)."]}